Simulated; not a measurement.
{"formula": "WPt2", "space_group": "Immm", "property": "lattice thermal conductivity", "of": {"temperature_K": 300}, "method": {"name": "the phonons' Boltzmann equation with three-phonon, four-phonon and isotope scattering but none by electrons, and wave-like tunnelling between branches, on forces from r²SCAN", "program": "The DFT code, phono3py 4.13 and FourPhonon 1.3, with our own scripts for the force constants", "known_error": "In our test on six metals, against the lattice's part in published calculations that have the electrons' scattering, three came within 15% and three were about 2 to 4 times too high, and four carbides and nitrides that we checked for their high values were 4 to 9 times too high."}, "notes": ["The conductivity is a mean over directions, for the perfect lattice as it is at 0 K, whether or not that survives to this temperature.", "The force constants were fitted to the forces in 114 randomly displaced supercells, without the long-range forces of Born charges, which need a gap.", "In r²SCAN the crystal has no gap, or one of under 0.1 eV. Heat that electrons carry, which is most of a good metal's, is left out, and so is their scattering of phonons. In our test, InAs, InSb and black phosphorus, whose calculated gaps are under 0.1 eV, came within 13% of their measured conductivities. Cu, TiC and θ-TaN came within 15% of the lattice's part in published calculations that have that scattering, but W was 4 times as high. Al was about 2 to 3.5 times as high as published even without it.", "The strongest bonds set the cubic forces' share, which says little of a loosely held atom.", "The carriers' medians are weighted by the heat that each mode carries, and that of the free path needn't be the product of the other two. These medians follow whichever modes still carry the heat, so more scattering can raise them.", "The carriers' speed along a direction is only its part that way, and the figures that name no direction are of the mean.", "Branches are counted from the lowest at each wavevector.", "The phonons' mesh has 5,474 wavevectors, and a listed mode's share of the heat is that of all its equivalent wavevectors together. The modes nearest Γ also stand for the longer waves that the mesh misses, so their shares, and those of the lowest frequencies, depend on the mesh. The four-phonon rates are sampled at random, so the lifetime and share of a mode that is scattered mostly that way can be far off.", "The grains' walls are taken to scatter every phonon.", "The heat capacity and the diffusivity too are the vibrations' alone.", "The supercells' electrons are smeared by 0.2 eV, which weakens any anomaly that comes from the Fermi surface.", "Wavevectors q are in the reciprocal axes of the conventional cell.", "The values leave out spin–orbit coupling."], "caution": "Some of these results are doubtful; see the notes after them.", "structure": {"cell": {"a": 2.773, "b": 3.954, "c": 8.3}, "sites": [["W", "2a", 0, 0, 0], ["Pt", "4i", 0, 0, 0.3369]], "relaxed_in": "r²SCAN", "starting_structure": "a calculated one from the Materials Project"}, "values": {"conductivity_W_per_m_K": 14, "conductivity_by_axis_W_per_m_K": {"a": 21, "b": 12, "c": 10}, "isotopically_pure_conductivity_W_per_m_K": 15, "conductivity_in_100_nm_grains_W_per_m_K": 11, "lattice_thermal_diffusivity_mm2_per_s": 5.5, "isochoric_heat_capacity_MJ_per_m3_K": 2.63, "heat_carriers": {"median_free_path_nm": 23, "median_speed_km_per_s": 1.7, "median_lifetime_ps": 15, "percent_of_heat_capacity_that_carries_half_the_heat": 8.6}, "heat_carriers_along_the_best_direction": {"median_speed_km_per_s": 1.4, "median_lifetime_ps": 15, "percent_of_heat_capacity_that_carries_half_the_heat": 6.9}, "heat_carriers_along_the_worst_direction": {"median_speed_km_per_s": 1.6, "median_lifetime_ps": 15, "percent_of_heat_capacity_that_carries_half_the_heat": 1.8}, "frequency_below_which_heat_is_carried_cm-1": {"50%": 105, "90%": 140}, "percent_of_heat_by_frequency_cm-1": {"0 to 20": 3, "20 to 40": 9, "40 to 60": 8, "60 to 80": 10, "80 to 100": 15, "100 to 120": 20, "120 to 140": 25, "140 to 160": 6, "over 160": 3}, "percent_of_heat_by_branch": {"1": 17, "2": 17, "3": 27, "4": 13, "5": 12, "6": 8, "7 to 9": 6}, "modes_that_carry_the_most_heat": [{"branch": 3, "at": "q = (0, 1/17, 0)", "equivalent_wavevectors": 2, "frequency_cm-1": 24, "speed_km_per_s": 4.7, "lifetime_ps": 180, "percent_of_heat": 1.7}, {"branch": 3, "at": "q = (1/23, 0, 1/7)", "equivalent_wavevectors": 4, "frequency_cm-1": 36, "speed_km_per_s": 4.5, "lifetime_ps": 61, "percent_of_heat": 1.0}, {"branch": 3, "at": "q = (1/23, 1/17, 1/7)", "equivalent_wavevectors": 8, "frequency_cm-1": 45, "speed_km_per_s": 4.8, "lifetime_ps": 24, "percent_of_heat": 0.8}, {"branch": 3, "at": "q = (0, 0, 1/7)", "equivalent_wavevectors": 2, "frequency_cm-1": 29, "speed_km_per_s": 5.0, "lifetime_ps": 51, "percent_of_heat": 0.7}, {"branch": 1, "at": "q = (0, 0, 1/7)", "equivalent_wavevectors": 2, "frequency_cm-1": 13, "speed_km_per_s": 2.3, "lifetime_ps": 220, "percent_of_heat": 0.6}, {"branch": 3, "at": "q = (0, 1/17, 1/7)", "equivalent_wavevectors": 4, "frequency_cm-1": 39, "speed_km_per_s": 5.1, "lifetime_ps": 28, "percent_of_heat": 0.6}, {"branch": 1, "at": "q = (1/23, 0, 0)", "equivalent_wavevectors": 2, "frequency_cm-1": 11, "speed_km_per_s": 2.2, "lifetime_ps": 260, "percent_of_heat": 0.5}, {"branch": 3, "at": "q = (1/23, 1/17, 0)", "equivalent_wavevectors": 4, "frequency_cm-1": 37, "speed_km_per_s": 5.0, "lifetime_ps": 26, "percent_of_heat": 0.5}], "heat_capacity_weighted_anharmonic_linewidth_percent_of_frequency": 0.55, "cubic_forces_at_classical_thermal_displacements_percent_of_harmonic": 14, "four_phonon_percent_of_heat_carrying_phonons_scattering": 17, "tunnelling_percent_of_conductivity": 0}, "ground_state": {"method": "r²SCAN", "program": "dft", "energy_above_hull_meV_per_atom": 0, "magnetic_order": "none"}, "notes_on_the_results": {"notes": ["Its phonons live so long that scattering by electrons, which is left out, may well dominate. So the conductivity may be several times too high, and fall too fast with temperature.", "The conductivity would be 30% higher without four-phonon scattering, and 9% lower in the relaxation-time approximation.", "Our own correction for the longest sound waves, which phono3py's mesh samples poorly, gives 4% of the conductivity.", "A separate calculation of its harmonic spectrum, by frozen waves, found no imaginary mode at its own wavevectors."]}, "run_times": {"this_property": ["Drawing of randomly displaced supercells: 1 s on 4 vCPUs (AMD EPYC).", "r²SCAN single point, 102 runs: from 10 s (21 atoms, 60 k-points) to 93 s (30 atoms, 120 k-points) on 16 vCPUs, summing to 38 min.", "r²SCAN single point, 16 runs: from 25 s to 67 s (both of those: 18 atoms, 60 k-points) on 4 vCPUs, summing to 12 min.", "phono3py and FourPhonon, phonon Boltzmann transport with three-phonon scattering and randomly sampled four-phonon processes, after a fit of force constants to given forces (3 atoms, 5,474 three-phonon q-points): 5.4 min on 16 vCPUs (AMD EPYC).", "Together these used 12 vCPU-hours."]}}